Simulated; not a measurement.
{"formula": "HgV2Te4", "space_group": "C2/m", "property": "magnetic ground state among collinear orders", "method": {"name": "r²SCAN+rVV10", "program": "dft", "known_error": "On metals of V to Ni other than oxides and halides in our tests, it told rightly whether a magnet has a net moment or is an antiferromagnet in 82 of 96, made strong magnets' net moments 14% too large on average, and gave moments to 13 of 22 that have no magnetic order. Its competing phases and elements may have used any of our builds. Put on one zero, their energies agreed within 0.13 meV per atom in nine of ten, but about one magnetic run in fifty ended in another state."}, "notes": ["The moments are spins alone, and a site's is that within a sphere whose radius is about 0.4 of its atom's shortest bond.", "A label such as Te1 counts that element's sites, in the structure's order.", "The values with spin–orbit coupling rest on a further run, with no atom moved and the spins started along c. All the others leave it out.", "Plain r²SCAN's moments in the antiferromagnetic metals that we tested were about right where the measured ones are large, but 1 to 2 μB too high where those are about 2 μB or less. Plain r²SCAN also gives moments, small or large, to many metals that have no magnetic order."], "caution": "Some of these results are doubtful; see the notes after them.", "structure": {"cell": {"a": 14.97, "b": 3.824, "c": 6.604, "beta": 88.37}, "sites": [["Hg", "2a", 0, 0, 0], ["V", "4i", 0.2559, 0, 0.2922], ["Te", "4i", 0.1296, 0, 0.5846], ["Te", "4i", 0.3452, 0, 0.9204]], "relaxed_in": "r²SCAN+rVV10", "starting_structure": "a calculated one from the Alexandria database"}, "values": {"magnetic_order": "antiferromagnetic", "kind_of_order_is_decided_in_this_method": true, "net_moment_μB_per_formula_unit": 0.0, "site_moments_μB": {"V": [1.95, -1.95], "Te1": [0.14, -0.14], "Te2": [0.13, -0.13]}, "with_spin_orbit": {"sizes_of_spin_moments_μB": {"V": 1.95}}, "without_it_on_the_same_k_points": {"sizes_of_spin_moments_μB": {"V": 1.94}}, "list_of_orders": [{"order": "the ground state's order (spins opposed in none of the V–V pairs at 3.34 Å, none at 4.33 Å and all at 7.70 Å)", "energy_meV_per_magnetic_atom": -11.8}, {"order": "spins opposed in none of the V–V pairs at 3.34 Å, none at 4.33 Å and half at 7.70 Å", "energy_meV_per_magnetic_atom": -6.2}, {"order": "parallel spins", "energy_meV_per_magnetic_atom": 0}, {"order": "spins opposed in none of the V–V pairs at 3.34 Å, all at 4.33 Å and none at 7.70 Å", "energy_meV_per_magnetic_atom": 35}, {"order": "spins opposed in all of the V–V pairs at 3.34 Å, none at 4.33 Å and all at 7.70 Å", "energy_meV_per_magnetic_atom": 169}]}, "ground_state": {"method": "r²SCAN+rVV10", "program": "dft", "energy_above_hull_meV_per_atom": 91}, "notes_on_the_results": {"notes": ["By their coarse meshes of k-points, the list's energies can be several meV off.", "Spins are parallel out to 7.65 Å, and opposed in all of the V–V pairs at 7.73 Å and in all at 7.88 Å. The spins form alternating (100) layers, 7.5 Å apart.", "This is the lowest state found from 17 collinear starts. The list's distances and energies, per V, are from rougher runs with fewer k-points, on the structure relaxed from parallel spins. With the two compared states relaxed and with the full k-points, this state lies 14.6 meV per V below parallel spins. The list leaves out further states, from +38 up."]}}